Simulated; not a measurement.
{"formula": "Cs3Hg2Br7", "space_group": "Cmmm", "property": "relaxed structure and formation energy", "method": {"name": "r²SCAN+rVV10", "program": "dft"}, "notes": ["A learned potential took the relaxation's first steps, and DFT finished it. No distortion of lower symmetry was looked for, except any that an order of spins or orbitals brings, so the crystal may be unstable against one.", "The values with spin–orbit coupling rest on a further run, with no atom moved. All the others leave it out.", "The hull is built from a list of measured and predicted phases of these elements, in the same method. Most of those were relaxed by a learned potential and then loosely by DFT, which in a few left the potential's cell as it was.", "A label such as Cs1 counts that element's sites, in the structure's order.", "The formation energy is relative to bcc Cs, solid Hg and solid Br₂.", "Our list of phases has no other structure of this formula, so none was compared."], "caution": "Some of these results are doubtful; see the notes after them.", "values": {"formation_energy_eV_per_atom": -1.32, "energy_above_hull_meV_per_atom": 14, "cohesive_energy_eV_per_atom": 2.5, "band_gap_eV": 0.24, "gap_is_direct": false, "least_direct_gap_eV": 1.1, "density_g_per_cm3": 5.33, "volume_Å3_per_atom": 35.28, "magnetic_order": "none", "formation_energy_with_spin_orbit_eV_per_atom": -1.315, "band_gap_with_spin_orbit_eV": 0.2, "least_direct_gap_with_spin_orbit_eV": 1.01, "dimensions_of_bonding": 3, "is_polar": false, "nearest_neighbours_Å": {"Hg–Br": 2.7, "Cs–Br": 3.66}, "neighbours": {"Cs1": "12 Br (4 at 3.81, 4 at 3.89 and 4 at 3.95 Å) [CsBr₁₂ cuboctahedron]", "Cs2": "10 Br at 3.66 to 4.07 Å", "Hg": "6 Br at 2.70 to 2.84 Å [HgBr₆ octahedron, angles 86 to 94°]", "Br1, Br2 and Br3": "2 Hg at 2.76 to 2.84 Å (173 to 180° apart) and 4 Cs at 3.66 to 3.95 Å", "Br4": "1 Hg at 2.70 Å and 6 Cs (4 at 3.98 and 2 at 4.07 Å)"}, "lowest_mixture_of_other_formulas": [{"formula": "CsHgBr3", "space_group": "C2/c", "share_of_atoms": 0.521, "formation_energy_eV_per_atom": -1.186, "structure_is_from": "the Materials Project"}, {"formula": "Cs7Hg3Br13", "space_group": "I4/mcm", "share_of_atoms": 0.479, "formation_energy_eV_per_atom": -1.494, "structure_is_by_analogy": true}], "energy_above_that_mixture_meV_per_atom": 14}, "structure": {"cell": {"a": 5.668, "b": 27.135, "c": 5.505}, "sites": [["Cs", "2a", 0, 0, 0], ["Cs", "4i", 0, 0.186, 0], ["Hg", "4j", 0, 0.3962, 0.5], ["Br", "2c", 0.5, 0, 0.5], ["Br", "4i", 0, 0.402, 0], ["Br", "4j", 0, 0.0971, 0.5], ["Br", "4j", 0, 0.2966, 0.5]], "relaxed_in": "r²SCAN+rVV10", "before_relaxation": {"source": "a calculated one from the Alexandria database", "space_group": "Cmmm", "cell": {"a": 5.809, "b": 28.306, "c": 5.664}, "sites": [["Cs", "2a", 0, 0, 0], ["Cs", "4i", 0, 0.1796, 0], ["Hg", "4j", 0, 0.3985, 0.5], ["Br", "2c", 0.5, 0, 0.5], ["Br", "4i", 0, 0.404, 0], ["Br", "4j", 0, 0.0952, 0.5], ["Br", "4j", 0, 0.3017, 0.5]]}}, "notes_on_the_results": {"notes": ["With a gap as narrow as this crystal's, r²SCAN+rVV10 can put the wrong valley lowest, as it does in Ge.", "Through its 6 Br, Hg shares corners with 5 Hg (Hg–Br–Hg 173 to 180°). That count leaves out Cs.", "No moments survive from a start with parallel spins.", "The band gap is indirect, from a point near k = (0.24, 0, 0.5) to Γ. The least direct gap lies at Γ. Here k is in the reciprocal axes of the conventional cell.", "In r²SCAN+rVV10, a gap as narrow as this crystal's is often half the real one, or less."], "on_the_method": {"known_error": "On compounds with a large volume per atom in our tests, it missed measured formation enthalpies by 0.06 eV per atom and volumes by 1.7% on average. Its competing phases and elements may have used any of our builds. Put on one zero, their energies agreed within 0.13 meV per atom in nine of ten, but about one magnetic run in fifty ended in another state."}}, "run_times": {"relaxation_and_ground_state": ["The learned potential PET-MAD, first guess at the structure, which DFT may not use (12 atoms): 11 s on 4 vCPUs (Intel Xeon).", "r²SCAN+rVV10 single point, 4 runs (12 atoms): from 12 s (30 k-points, light settings) to 23 s (30 k-points, spin-polarised, light settings) on 4 vCPUs (Intel Xeon), summing to 75 s.", "r²SCAN+rVV10 single point (12 atoms, 160 k-points): 10 s on 16 vCPUs (Intel Xeon).", "r²SCAN+rVV10 relaxation, 2 runs (12 atoms): 12 s (100 k-points, 2 steps) and 21 s (48 k-points, 6 steps) on 16 vCPUs (Intel Xeon).", "r²SCAN+rVV10 single point with band energies, 2 runs (12 atoms, 60 k-points): 13 s (bands at 77 k-points) and 18 s (bands at 26 k-points) on 16 vCPUs (Intel Xeon).", "r²SCAN+rVV10+SOC single point with band energies (12 atoms, 30 k-points, bands at 10 k-points): 6 s on 16 vCPUs (AMD EPYC).", "Together these used 27 vCPU-minutes."]}}